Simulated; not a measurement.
{"formula": "MgB", "space_group": "R-3m", "property": "electric field gradients and quadrupole couplings", "method": {"name": "r²SCAN", "program": "dft", "known_error": "In our tests on 74 crystals, 83 quadrupole couplings of various elements lay typically 10% from the measured ones, and within 25% four times in five, though small ones can be far off."}, "notes": ["The gradients are for atoms at rest. Vzz is the tensor's principal value of largest size. A coupling is the size of eQVzz/h, for the isotope's tabulated quadrupole moment Q (Stone, IAEA, INDC(NDS)-0833, 2021)."], "caution": "Some of these results are doubtful; see the notes after them.", "values": {"sites": {"Mg": {"Vzz_1e21_V_per_m2": -0.4, "asymmetry": 0.0, "isotope": "25Mg", "quadrupole_coupling_size_MHz": 1.93, "highest_NQR_line_MHz": 0.58}, "B": {"Vzz_1e21_V_per_m2": 1.69, "asymmetry": 0.0, "Vzz_axis": "along c", "isotope": "11B", "quadrupole_coupling_size_MHz": 1.66, "highest_NQR_line_MHz": 0.831}}}, "structure": {"cell": {"a": 3.122, "c": 17.937}, "sites": [["Mg", "6c", 0, 0, 0.0925], ["B", "6c", 0, 0, 0.3331]], "relaxed_in": "r²SCAN", "starting_structure": "a calculated one from the Alexandria database"}, "ground_state": {"method": "r²SCAN", "program": "dft", "energy_above_hull_meV_per_atom": 11, "magnetic_order": "none"}, "notes_on_the_results": {"notes": ["By Löwdin's projections, B's p orbital along the axis of Vzz holds 1.02 electrons, and the two across it 1.00 each on average. These counts move charge from anions to cations, so they compare only between sites with like neighbours, and to about 0.03 electron. In our tests an imbalance of under 0.2 electron followed the gradient poorly.", "At Mg, a coarser mesh of k-points may change the gradient by up to a quarter, or by 0.04 × 10²¹ V/m² where it is small."]}, "run_times": {"this_property": ["r²SCAN single point with electric field gradients (4 atoms, 23,328 k-points): 8 s on 16 vCPUs (AMD EPYC).", "r²SCAN single point with electric field gradients (4 atoms, 8,788 k-points): 13 s on 4 vCPUs (AMD EPYC).", "r²SCAN single point (4 atoms, 4,624 k-points): 10 s on 4 vCPUs (AMD EPYC).", "Together these used 3.7 vCPU-minutes."]}}